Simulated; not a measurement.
{"formula": "Cs5CaNi4F15", "space_group": "P6_3/mmc", "property": "Bader charges", "method": {"name": "r²SCAN+U (U = 2.4 eV on Ni), with Bader's analysis of the density", "program": "our DFT code", "known_error": "In our tests on over 100 crystals, our DFT code's and VASP's mean charges of an element differed by 0.01 e in the median, and by about 0.3 e at most, in perchlorates, where our DFT code's match a calculation with all the electrons."}, "notes": ["A Bader charge is not an oxidation state: in a salt it's usually smaller, and in an alloy it also counts how the atoms share the space.", "Our own script averages the atoms' charges, and gives any maximum of the density on a bond between two like atoms of a non-metal or metalloid to those atoms.", "The remaining notes are on the crystal's structure and ground state.", "In our tests on five chlorides and bromides, the gap in r²SCAN with a U was up to 1.5 eV too narrow. We have tested no fluoride, whose gap may be several eV too narrow.", "r²SCAN+U can choose the wrong magnetic order, or give one to a crystal that really has none."], "caution": "The crystal's structure or ground state is in some doubt; see the notes after the results.", "values": {"mean_charges_e": {"Cs": 0.92, "Ca": 1.68, "Ni": 1.46, "F": -0.81}, "mean_basin_volumes_Å3": {"Cs": 32.3, "Ca": 11.6, "Ni": 8.8, "F": 14.4}}, "structure": {"cell": {"a": 6.226, "c": 25.256}, "sites": [["Cs", "2c", "1/3", "2/3", 0.25], ["Cs", "4e", 0, 0, 0.1555], ["Cs", "4f", "1/3", "2/3", 0.058], ["Ca", "2a", 0, 0, 0], ["Ni", "4f", "1/3", "2/3", 0.5913], ["Ni", "4f", "1/3", "2/3", 0.6975], ["F", "6h", 0.8088, 0.6176, 0.25], ["F", "12k", 0.175, 0.35, 0.5498], ["F", "12k", 0.4749, 0.9498, 0.6465]], "relaxed_in": "r²SCAN+U (U = 2.4 eV on Ni)", "starting_structure": "a measured one from the Crystallography Open Database"}, "ground_state": {"method": "r²SCAN+U", "program": "our DFT code", "energy_above_hull_meV_per_atom": 1, "magnetic_order": "ferromagnetic", "kind_of_order_is_decided_in_this_method": false}, "notes_on_the_results": {"notes": ["The remaining notes are on the crystal's structure and ground state.", "The magnetic order is undecided, since the lowest states are too close to rank with confidence."]}, "run_times": {"this_property": ["Our DFT code, r²SCAN+U single point with Bader charges (50 atoms, 72 k-points, spin-polarised): 2.7 min on 16 vCPUs (Intel Xeon)."]}}